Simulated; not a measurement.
{"formula": "C16H12O2S2", "space_group": "P2_1/c", "property": "band gap", "method": {"name": "HSE06, without phonons or spin–orbit coupling, but for the values that name the coupling", "program": "dft", "known_error": ""}, "values": {"band_gap_eV": 3.41, "gap_type": "direct", "valence_top_at": "Γ", "conduction_bottom_at": "Γ", "least_direct_gap_eV": 3.41, "band_gap_with_spin_orbit_eV": 3.41}, "structure": {"cell": {"a": 8.141, "b": 10.482, "c": 7.612, "beta": 97.16}, "sites": [["C", "4e", 0.0086, 0.0655, 0.4962], ["C", "4e", 0.1264, 0.6355, 0.9497], ["C", "4e", 0.1507, 0.7323, 0.4392], ["C", "4e", 0.224, 0.0286, 0.9217], ["C", "4e", 0.2485, 0.5504, 0.9027], ["C", "4e", 0.2961, 0.6885, 0.3829], ["C", "4e", 0.3937, 0.5956, 0.8454], ["C", "4e", 0.4163, 0.7258, 0.8362], ["H", "4e", 0.0576, 0.6675, 0.4766], ["H", "4e", 0.1044, 0.0238, 0.8384], ["H", "4e", 0.2065, 0.0156, 0.0607], ["H", "4e", 0.2813, 0.1208, 0.9046], ["H", "4e", 0.4867, 0.5307, 0.8074], ["H", "4e", 0.4723, 0.2353, 0.2078], ["O", "4e", 0.3357, 0.5636, 0.3686], ["S", "4e", 0.194, 0.1097, 0.4251]], "relaxed_in": "r²SCAN+rVV10", "starting_structure": "a measured one from the Crystallography Open Database"}, "ground_state": {"method": "r²SCAN+rVV10", "program": "dft", "energy_above_hull_meV_per_atom": 199, "band_gap_eV": 2.76, "magnetic_order": "none"}, "notes_on_the_results": {"notes": ["Spin–orbit coupling doesn't change the gap in r²SCAN on this structure, and so is taken not to change HSE06's.", "The remaining notes are on the crystal's structure and ground state.", "Its volume ends 5% smaller than in the measured structure from which it began. The calculation leaves out thermal and zero-point expansion."]}, "run_times": {"this_property": ["HSE06 single point with band energies (64 atoms, 20 k-points, bands at 6 k-points): 44 s on 32 vCPUs (Intel Xeon).", "r²SCAN single point, 2 runs (64 atoms): 6 s (16 k-points) and 23 s (60 k-points) on 16 vCPUs.", "r²SCAN single point with band energies, 2 runs (64 atoms, 16 k-points): 9 s (bands at 11 k-points) and 18 s (bands at 68 k-points) on 16 vCPUs.", "r²SCAN+SOC single point with band energies (64 atoms, 16 k-points, with a search for the band edges over many further k-points): 43 s on 16 vCPUs (Intel Xeon).", "Together these used 50 vCPU-minutes.", "Of these, the runs added for a study of the band edges with spin–orbit coupling (methods run: r²SCAN, r²SCAN+SOC) used 26 vCPU-minutes.", "A calculation may also rest on runs that weren't added for it."]}}